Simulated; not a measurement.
{"formula": "VRuAs", "space_group": "F-43m", "property": "large polarons", "method": {"name": "r²SCAN, by Fröhlich's model and Feynman's solution of it, from the band masses, the Born charges and the vibrations at Γ", "program": "dft", "known_error": "In our tests on six simple semiconductors and halides, the electrons' coupling lay within 20% of the value that follows from measurements in five (listed by Devreese, arXiv:cond-mat/0004497) and was half of it in CuCl (whose measured phonon we took from memory), and holes, edges of d or f bands and compounds of Pb, Bi or Po weren't tested."}, "notes": ["Spin–orbit coupling is left out. Where an edge is made of the levels of As, other than s levels, it can change that carrier's mass severalfold, and the other values change with the mass.", "Masses are in electron masses, at the polar phonons' energy from each band edge, and α is the Fröhlich coupling. The model leaves out short-range forces, which can trap a carrier whatever its α."], "caution": "Some of these results are doubtful; see the notes after them.", "structure": {"cell": {"a": 5.75}, "sites": [["V", "4a", 0, 0, 0], ["Ru", "4c", 0.25, 0.25, 0.25], ["As", "4b", 0.5, 0.5, 0.5]], "relaxed_in": "r²SCAN", "starting_structure": "a calculated one from the Open Quantum Materials Database"}, "values": {"electron_frohlich_coupling": 0.222, "electron_polaron_binding_meV": 9.2, "electron_polaron_mass_m_e": 0.53, "hole_frohlich_coupling": 0.269, "hole_polaron_binding_meV": 11, "hole_polaron_mass_m_e": 0.81, "mean_longitudinal_polar_phonon_meV": 41}, "ground_state": {"method": "r²SCAN", "program": "dft", "energy_above_hull_meV_per_atom": 0, "magnetic_order": "none"}, "notes_on_the_results": {"notes": ["ε∞ is 25.44 and ε₀ is 45.0, and 1/ε∞ − 1/ε₀, as a mean over directions, is 0.0171. The longitudinal polar modes that screen most lie at about 42 meV.", "Electrons, at X: the conductivity mass is 0.51, and α uses ⟨√m⟩² = 0.51. Summed over the polar modes, α is 0.22, and with a mean phonon of 41 meV the length √(ħ/2mω) is 13.4 Å. The polaron is bound by 9.2 meV, and its mass is 0.53.", "Holes, at L: the conductivity mass is 0.77, and α uses ⟨√m⟩² = 0.75, over 2 bands. Summed over the polar modes, α is 0.27, and with a mean phonon of 41 meV the length √(ħ/2mω) is 11.1 Å. The polaron is bound by 11.1 meV, and its mass is 0.81.", "With so narrow a calculated gap, ε∞ and a light band's mass can be far off, and the polarons' values with them.", "The remaining notes are on the crystal's structure and ground state.", "Learned potentials relaxed some other structures of this formula and put them higher, and DFT didn't calculate them, so one may still be lower.", "In r²SCAN, a gap as narrow as this crystal's is often half the real one, or less."]}, "run_times": {"this_property": ["r²SCAN DFPT Γ-point phonons, permittivity and Born charges with their ground state (3 atoms, 8×8×8 k-mesh, further k-points of its own for the field's response): 19 s on 4 vCPUs (AMD EPYC).", "r²SCAN single point with band energies, 2 runs (3 atoms, 8×8×8 k-mesh): 5 s (bands at 56 k-points) and 5 s (bands at 35 k-points) on 4 vCPUs (AMD EPYC).", "Together these used 1.9 vCPU-minutes."]}}